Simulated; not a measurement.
{"formula": "Hf5Fe4Ag", "space_group": "P4/mmm", "property": "orbital make-up of the electronic states", "method": {"name": "r²SCAN, with Löwdin's projections of the states", "program": "our DFT code", "known_error": "In our tests on 61 crystals, our DFT code and VASP agreed within 0.05 eV on a centre and 1 point on a share nine times in ten, but another choice of orbitals often changes a share by 10 to 60% of itself, and typically moves a centre by 0.1 eV, or by 0.3 for an early metal's d and 0.7 for a metal's p."}, "notes": ["Our DFT code projects the states on free atoms' orbitals, made orthogonal by Löwdin's method, and our own script averages over energy, so counts and shares are approximate.", "A shell's centre is the mean energy of the middle 80% of its filled states, over all its element's atoms, and its marks are the means around their 10% and 90% points. Its count includes its share of the bonds, so a formally empty shell has one too.", "Energies are from the Fermi level, and states are counted down to −12 eV, or −17 for Hf 5d. A shell may have gaps between its marks, so its centre is a mean and needn't be a level. Weight in a distant band can pull a mark far out, and the centre too.", "Densities of states are of both spins, and are converged to about 5%, except beside narrow peaks and in dips. Those at the Fermi level are averaged over about 0.1 eV, so beside a steep edge they take in its tail.", "The rest of the states lies in shells that aren't named, such as most elements' outer s, or in no orbital, as between the atoms. Most metals' empty p shells aren't projected on, so their neighbours' counts and shares take in part of that weight.", "These states are calculated without spin–orbit coupling, which would split Hf 5d.", "The remaining notes are on the crystal's structure and ground state.", "r²SCAN puts the magnetic metals Cr, Fe and Co too low in energy beside many of their compounds, so one that has been made can seem unstable, most of all where that element is among its competing phases.", "r²SCAN can give a metal moments that are too large, or that the real one lacks, and can choose the wrong order."], "caution": "The crystal's structure or ground state is in some doubt; see the notes after the results.", "structure": {"cell": {"a": 3.154, "c": 16.455}, "sites": [["Hf", "1a", 0, 0, 0], ["Hf", "2g", 0, 0, 0.1885], ["Hf", "2g", 0, 0, 0.3774], ["Fe", "2h", 0.5, 0.5, 0.0948], ["Fe", "2h", 0.5, 0.5, 0.2871], ["Ag", "1d", 0.5, 0.5, 0.5]], "relaxed_in": "r²SCAN", "starting_structure": "a calculated one from the Alexandria database"}, "values": {"filled_shells": {"Hf 5d": {"electrons_per_atom": 3.1, "centre_eV": -2.28, "lower_mark_eV": -4.4, "upper_mark_eV": -0.7}, "Fe 3d": {"electrons_per_atom": 6.9, "centre_eV": -1.64, "lower_mark_eV": -3.1, "upper_mark_eV": -0.6}, "Ag 4d": {"electrons_per_atom": 9.7, "centre_eV": -5.51, "lower_mark_eV": -6.1, "upper_mark_eV": -4.3}}, "states_at_the_fermi_level_per_eV_per_atom": 0.44, "mean_states_per_eV_per_atom_in_ranges_from_the_fermi_level": {"−1.5 to 0 eV": 1.32, "−0.3 to 0 eV": 0.51, "0 to 0.3 eV": 0.44, "0 to 1.5 eV": 0.66}, "shares_at_the_fermi_level_percent": {"Hf 5d": 44, "Fe 3d": 34, "Ag 4d": 1, "the rest": 21}, "states_at_the_fermi_level_per_eV_per_atom_of_its_element": {"Hf 5d": 0.4, "Fe 3d": 0.37, "Ag 4d": 0.058}}, "ground_state": {"method": "r²SCAN", "program": "our DFT code", "energy_above_hull_meV_per_atom": 83, "magnetic_order": "antiferromagnetic", "kind_of_order_is_decided_in_this_method": false}, "notes_on_the_results": {"notes": ["Within 1.5 eV of the Fermi level the density of states, per eV and atom and averaged over about 0.1 eV, is highest (2.16) at −1.20 eV. It stays above half of that from −2.23 to −0.43 eV, which reaches beyond those 1.5 eV. Within 1.5 eV of the Fermi level it is lowest (0.44) at +0.15 eV.", "The remaining notes are on the crystal's structure and ground state.", "The magnetic order is undecided, since the lowest states are too close to rank with confidence."]}, "run_times": {"this_property": ["Our DFT code, r²SCAN single point with density of states (10 atoms, 363 k-points, 1,764-point k-mesh for the density of states, spin-polarised): 1.8 min on 16 vCPUs (AMD EPYC)."]}}